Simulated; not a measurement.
{"formula": "Tl3TmBi2Te6", "space_group": "C2/m", "property": "relaxed structure and formation energy", "method": {"name": "r²SCAN+rVV10", "program": "Our DFT code, and our DFT code for spin–orbit coupling"}, "notes": ["A learned potential took the relaxation's first steps, and DFT finished it. No distortion of lower symmetry was looked for, except any that an order of spins or orbitals brings, so the crystal may be unstable against one.", "The values with spin–orbit coupling rest on a further run, with no atom moved. All the others leave it out. In our tests on four compounds of Pb, formation energies lay 0.12 eV per atom below measured enthalpies on average without the coupling, and 0.03 below with it.", "The hull is built from a list of measured and predicted phases of these elements, in the same method. Most of those were relaxed by a learned potential and then loosely by DFT, which in a few left the potential's cell as it was.", "A label such as Tl1 counts that element's sites, in the structure's order.", "Our list of phases has no other structure of this formula, so none was compared.", "Tm is calculated as trivalent, with its 4f electrons held in the core, so their moment and levels are left out. Its PAW file is pslibrary's, regenerated with an added f projector that was set by agreement with VASP.", "Its two gaps alone don't show whether spin–orbit coupling has inverted the bands.", "Without spin–orbit coupling, the gap in r²SCAN+rVV10 of a compound of Pb, Bi or Po can be far wider than the real one, as it is in PbTe and Bi₂Te₃.", "With spin–orbit coupling a gap in r²SCAN+rVV10 is usually too narrow, unless the bands are inverted, so it needn't be nearer the real one than the gap without."], "structure": {"cell": {"a": 7.747, "b": 13.424, "c": 8.338, "beta": 108.03}, "sites": [["Tl", "2a", 0, 0, 0], ["Tl", "4g", 0, 0.3317, 0], ["Tm", "2d", 0, 0.5, 0.5], ["Bi", "4h", 0, 0.166, 0.5], ["Te", "4i", 0.2482, 0, 0.7194], ["Te", "8j", 0.2356, 0.3374, 0.7195]], "relaxed_in": "r²SCAN+rVV10", "before_relaxation": {"source": "a calculated one from the Alexandria database", "space_group": "C2/m", "cell": {"a": 7.845, "b": 13.594, "c": 8.462, "beta": 108.01}, "sites": [["Tl", "2a", 0, 0, 0], ["Tl", "4g", 0, 0.3317, 0], ["Tm", "2d", 0, 0.5, 0.5], ["Bi", "4h", 0, 0.1661, 0.5], ["Te", "4i", 0.2473, 0, 0.7164], ["Te", "8j", 0.2347, 0.3375, 0.7167]]}}, "values": {"formation_energy_eV_per_atom": -0.626, "energy_above_hull_meV_per_atom": 5, "band_gap_eV": 0.86, "gap_is_direct": false, "least_direct_gap_eV": 1.21, "density_g_per_cm3": 7.92, "volume_Å3_per_atom": 34.35, "magnetic_order_without_4f_moments": "none", "formation_energy_with_spin_orbit_eV_per_atom": -0.554, "band_gap_with_spin_orbit_eV": 0.16, "least_direct_gap_with_spin_orbit_eV": 0.55, "dimensions_of_bonding": 3, "is_polar": false, "nearest_neighbours_Å": {"Tm–Te": 3.06, "Bi–Te": 3.14, "Tl–Te": 3.38}, "neighbours": {"Tl1": "6 Te (4 at 3.39 and 2 at 3.46 Å) [TlTe₆ octahedron, angles 80 to 100°]", "Tl2": "6 Te (2 at 3.38, 2 at 3.40 and 2 at 3.44 Å) [TlTe₆ octahedron, angles 80 to 99°]", "Tm": "6 Te at 3.06 Å [TmTe₆ octahedron]", "Bi": "6 Te (4 at 3.14 and 2 at 3.15 Å) [BiTe₆ octahedron, angles 86 to 92°]", "Te1": "1 Tm at 3.06 Å, 2 Bi at 3.14 Å and 3 Tl (2 at 3.40 and 1 at 3.46 Å)", "Te2": "1 Tm at 3.06 Å, 2 Bi at 3.14 and 3.15 Å and 3 Tl (1 at 3.38, 1 at 3.39 and 1 at 3.44 Å)"}, "lowest_mixture_of_other_formulas": [{"formula": "TlBiTe2", "space_group": "R-3m", "share_of_atoms": 0.667, "formation_energy_eV_per_atom": -0.345, "structure_is_from": "the Materials Project"}, {"formula": "TlTmTe2", "space_group": "R-3m", "share_of_atoms": 0.333, "formation_energy_eV_per_atom": -1.202, "structure_is_from": "the Materials Project"}], "energy_above_that_mixture_meV_per_atom": 5}, "notes_on_the_results": {"notes": ["Through its 6 Te, each Tl shares edges with 6 Tl, 2 Tm and 4 Bi, and corners with 2 Tm and 4 Bi. Through its 6 Te, Tm shares edges with 6 Tl and 6 Bi, and corners with 6 Tl. Through its 6 Te, Bi shares edges with 6 Tl, 3 Tm and 3 Bi, and corners with 6 Tl.", "The formation energy is relative to hcp Tl, hcp Tm (with weak ferromagnetic 5d moments in r²SCAN+rVV10; another order or stacking of that metal may lie slightly lower), rhombohedral Bi and trigonal Te.", "Formation energies here have false steps from one lanthanide to the next. The energy above the hull mostly cancels these steps. These calculations overstate the lanthanides' contraction. In our r²SCAN tests against measured cells, insulators' volumes were typically 2% too large with Pr or Nd and 1 to 2% too small with Dy to Tm, against 0.5% too large with Y, La or Lu. Tm's empty 4f level may really lie below the conduction band, and narrow the gap.", "No moments survive from a start with parallel spins.", "The band gap is indirect, from a point near k = (0, 0.16, 0.5) to the zone-boundary point k = (0, 1, 0). The least direct gap lies at a point near k = (0, 0.32, 0.5). Here k is in the reciprocal axes of the conventional cell.", "The earlier builds can't add it with PAW files that hold 4f electrons in the core. The two runs' gaps are 0.16 eV with the coupling and 0.86 eV without it."], "on_the_method": {"known_error": "On compounds with a large volume per atom in our tests, it missed measured formation enthalpies by 0.06 eV per atom and volumes by 1.7% on average. Its competing phases and elements may have used any of our builds. Put on one zero, their energies agreed within 0.13 meV per atom in nine of ten, but about one magnetic run in fifty ended in another state."}}, "run_times": {"relaxation_and_ground_state": ["The learned potential PET-OMat, first guess at the structure, which DFT may not use (12 atoms): 8 s on 4 vCPUs (Intel Xeon).", "Our DFT code, r²SCAN+rVV10 single point (12 atoms, 3×3×3 k-mesh, spin-polarised): 24 s on 4 vCPUs (Intel Xeon).", "Our DFT code, r²SCAN+rVV10 relaxation, 2 runs (12 atoms): 9 s (100 k-points, 3 steps) and 10 s (3×3×3 k-mesh, 6 steps) on 16 vCPUs.", "Our DFT code, r²SCAN+rVV10 single point with band energies, 3 runs (12 atoms, 4×4×4 k-mesh): from 18 s (bands at 20 k-points) to 23 s (bands at 119 k-points) on 16 vCPUs (Intel Xeon), summing to 60 s.", "Our DFT code, r²SCAN+rVV10 single point with band energies (12 atoms, 30 k-points, bands at 12 k-points): 18 s on 4 vCPUs (Intel Xeon).", "Our DFT code, r²SCAN+rVV10+SOC single point with band energies (12 atoms, 30 k-points, bands at 12 k-points, with a search for the band edges over many further k-points): 4.7 min on 4 vCPUs (Intel Xeon).", "Together these used 43 vCPU-minutes."]}}